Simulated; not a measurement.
{"formula": "LaAgSeS", "space_group": "R-3m", "property": "Bader charges", "method": {"name": "r²SCAN+rVV10, with Bader's analysis of the density", "program": "our DFT code", "known_error": "In our tests on over 100 crystals, our DFT code's and VASP's mean charges of an element differed by 0.01 e in the median, and by about 0.3 e at most, in perchlorates, where our DFT code's match a calculation with all the electrons."}, "notes": ["A Bader charge is not an oxidation state: in a salt it's usually smaller, and in an alloy it also counts how the atoms share the space.", "Our own script averages the atoms' charges, and gives any maximum of the density on a bond between two like atoms of a non-metal or metalloid to those atoms.", "The remaining notes are on the crystal's structure and ground state.", "r²SCAN+rVV10 puts Cu's and Ag's filled d levels too high, so such a compound's gap is typically 0.6 to 1.1 eV too narrow, and can close."], "values": {"mean_charges_e": {"Ag": 0.3, "La": 1.89, "Se": -0.96, "S": -1.23}, "mean_basin_volumes_Å3": {"Ag": 22.0, "La": 21.2, "Se": 29.1, "S": 28.4}}, "structure": {"cell": {"a": 4.573, "c": 33.375}, "sites": [["Ag", "6c", 0, 0, 0.1937], ["La", "6c", 0, 0, 0.3908], ["Se", "6c", 0, 0, 0.1124], ["S", "6c", 0, 0, 0.3025]], "relaxed_in": "r²SCAN+rVV10", "starting_structure": "a calculated one from the Alexandria database"}, "ground_state": {"method": "r²SCAN+rVV10", "program": "our DFT code", "energy_above_hull_meV_per_atom": 41, "magnetic_order": "none"}, "run_times": {"this_property": ["Our DFT code, r²SCAN+rVV10 single point with Bader charges (8 atoms, 242 k-points): 23 s on 4 vCPUs (AMD EPYC)."]}}